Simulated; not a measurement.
{"formula": "AuSb5", "space_group": "C2/m", "property": "electric field gradients and quadrupole couplings", "method": {"name": "r²SCAN+rVV10", "program": "dft", "known_error": "These runs use's own PAW data, which differ from the ground state's."}, "notes": ["The gradients are for atoms at rest. Vzz is the tensor's principal value of largest size. A coupling is the size of eQVzz/h, for the isotope's tabulated quadrupole moment Q (Stone, IAEA, INDC(NDS)-0833, 2021). A site's number counts its element's sites in the structure's order.", "Spin–orbit coupling is left out, which can move the gradients at and beside Au and Sb. In our tests it moved some heavy elements' by next to nothing, and Bi's in Bi₂Se₃ by over half."], "caution": "Some of these results are doubtful; see the notes after them.", "structure": {"cell": {"a": 12.714, "b": 4.236, "c": 7.309, "beta": 125.41}, "sites": [["Au", "2a", 0, 0, 0], ["Sb", "2d", 0, 0.5, 0.5], ["Sb", "4i", 0.1533, 0, 0.4579], ["Sb", "4i", 0.3342, 0, 0.9963]], "relaxed_in": "r²SCAN+rVV10", "starting_structure": "a calculated one from the Alexandria database"}, "values": {"sites": {"Au": {"Vzz_1e21_V_per_m2": -16.0, "asymmetry": 0.04, "Vzz_axis": "towards a neighbouring Sb", "isotope": "197Au", "quadrupole_coupling_size_MHz": 212, "highest_NQR_line_MHz": 106}, "Sb1": {"Vzz_1e21_V_per_m2": null}, "Sb2": {"Vzz_1e21_V_per_m2": -8.84, "asymmetry": 0.03, "isotope": "121Sb", "quadrupole_coupling_size_MHz": 116, "highest_NQR_line_MHz": 34.8}, "Sb3": {"Vzz_1e21_V_per_m2": 3.46, "asymmetry": 0.26, "isotope": "121Sb", "quadrupole_coupling_size_MHz": 45.5, "highest_NQR_line_MHz": 13.5}}}, "ground_state": {"method": "r²SCAN+rVV10", "program": "dft", "energy_above_hull_meV_per_atom": 51, "magnetic_order": "none"}, "notes_on_the_results": {"notes": ["In 10²¹ V/m², Vzz comes out as −2.11 (asymmetry 0.25) at Sb1. That isn't given as a value, since it changes much with the k-points.", "By Löwdin's projections in the DFT code, Au's d orbitals hold 9.63 electrons, and dxy + dx²−y² − (dxz + dyz)/2 − dz² is +0.08, with z along the axis of Vzz. These counts move charge from anions to cations, so they compare only between sites with like neighbours, and to about 0.03 electron. A positive imbalance makes Vzz more positive, but uneven p orbitals, which aren't counted, often outweigh it.", "The gradient at Au is less sure than the known error says. Those of linear gold(I) were 11 to 38% too small, and those of square-planar gold(III) up to 1.9 mm/s off, most of all where the measured one is near zero.", "At Sb2 and Sb3, a coarser mesh of k-points may change the gradient by up to a quarter, or by 0.04 × 10²¹ V/m² where it is small."]}, "run_times": {"this_property": ["r²SCAN+rVV10 single point with electric field gradients (6 atoms, 2,673 k-points): 63 s on 16 vCPUs (Intel Xeon).", "r²SCAN+rVV10 single point with electric field gradients on a coarser k-mesh as a check (6 atoms, 1,152 k-points): 2.3 min on 4 vCPUs (Intel Xeon).", "r²SCAN+rVV10 single point (6 atoms, 576 k-points): 14 s on 16 vCPUs (AMD EPYC).", "Together these used 30 vCPU-minutes."]}}